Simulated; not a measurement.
{"formula": "Mg3MnH7", "space_group": "P6_3/mmc", "property": "orbital make-up of the electronic states", "method": {"name": "r²SCAN, with Löwdin's projections of the states", "program": "our DFT code", "known_error": "In our tests on 61 crystals, our DFT code and VASP agreed within 0.05 eV on a centre and 1 point on a share nine times in ten, but another choice of orbitals often changes a share by 10 to 60% of itself, and typically moves a centre by 0.1 eV, or by 0.3 for an early metal's d and 0.7 for a metal's p."}, "notes": ["Our DFT code projects the states on free atoms' orbitals, made orthogonal by Löwdin's method, and our own script averages over energy, so counts and shares are approximate.", "A shell's centre is the mean energy of the middle 80% of its filled states, over all its element's atoms, and its marks are the means around their 10% and 90% points. Its count includes its share of the bonds, so a formally empty shell has one too.", "Energies are from the valence-band top, and states are counted down to −12 eV. A shell may have gaps between its marks, so its centre is a mean and needn't be a level. Weight in a distant band can pull a mark far out, and the centre too.", "The shares of the highest filled and the lowest empty state are means over any states that are degenerate with them. Those within 0.3 eV can differ, since a flatter band nearby can outweigh that state.", "The rest of the states lies in shells that aren't named, such as most elements' outer s, or in no orbital, as between the atoms. Most metals' empty p shells aren't projected on, so their neighbours' counts and shares take in part of that weight.", "The remaining notes are on the crystal's structure and ground state.", "The gap in r²SCAN is typically 20 to 30% too narrow, by our tests."], "structure": {"cell": {"a": 4.646, "c": 10.197}, "sites": [["Mg", "2b", 0, 0, 0.25], ["Mg", "4f", "1/3", "2/3", 0.0655], ["Mn", "2a", 0, 0, 0], ["H", "2c", "1/3", "2/3", 0.25], ["H", "12k", 0.1633, 0.3266, 0.5932]], "relaxed_in": "r²SCAN", "starting_structure": "a calculated one from the Materials Project"}, "values": {"filled_shells": {"Mn 3d": {"electrons_per_atom": 6.6, "centre_eV": -0.98, "lower_mark_eV": -4.1, "upper_mark_eV": -0.1}, "H 1s": {"electrons_per_atom": 1.5, "centre_eV": -4.55, "lower_mark_eV": -7.3, "upper_mark_eV": -3.0}}, "shares_within_0.3_eV_of_the_valence_band_top_percent": {"Mn 3d": 90, "H 1s": 3, "the rest": 8}, "shares_within_0.3_eV_of_the_conduction_band_bottom_percent": {"Mn 3d": 46, "H 1s": 17, "the rest": 37}, "shares_of_the_highest_filled_state_percent": {"Mn 3d": 95, "the rest": 5}, "shares_of_the_lowest_empty_state_percent": {"Mn 3d": 54, "H 1s": 17, "the rest": 29}}, "ground_state": {"method": "r²SCAN", "program": "our DFT code", "energy_above_hull_meV_per_atom": 0, "magnetic_order": "none"}, "run_times": {"this_property": ["Our DFT code, r²SCAN single point with density of states (22 atoms, 108 k-points, 1,176-point k-mesh for the density of states): 10 s on 16 vCPUs (AMD EPYC)."]}}